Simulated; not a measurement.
{"formula": "PbTiTeO6", "space_group": "P-31c", "property": "refractive index and optical absorption", "method": {"name": "r²SCAN by independent particles, moved to HSE06's gap, without excitons, local fields, phonons or spin–orbit coupling", "program": "dft", "known_error": "In our tests on 54 crystals with direct gaps over 1.2 eV, it missed the refractive index measured below the gap by 3% on average, while Abbe numbers were about a quarter too high, and absorption near the edge was often only half the measured."}, "notes": ["If p, d or f levels of Pb and Te form a band edge, spin–orbit coupling mixes them, which can brighten a weak or forbidden transition, though not one that parity forbids, and can shrink the spread between polarisations.", "The onsets share the error of HSE06's gap. In our tests on 25 oxides of early transition metals to which it gave 2 to 4 eV, HSE06 missed the measured gap, mostly an edge of absorption, by 0.4 eV on average, and was usually too wide.", "The remaining notes are on the crystal's structure and ground state.", "The gap in r²SCAN is typically 20 to 30% too narrow, by our tests."], "caution": "Some of these results are doubtful; see the notes after them.", "structure": {"cell": {"a": 5.22, "c": 10.741}, "sites": [["Pb", "2b", 0, 0, 0], ["Ti", "2c", "1/3", "2/3", 0.25], ["Te", "2d", "2/3", "1/3", 0.25], ["O", "12i", 0.0056, 0.3872, 0.6494]], "relaxed_in": "r²SCAN", "starting_structure": "a calculated one from the Alexandria database"}, "values": {"refractive_index_at_long_wavelengths": 2.11, "electronic_permittivity": 4.45, "refractive_index_at_589_nm": 2.18, "refractive_index_at_589_nm_by_polarisation": {"across c": 2.2, "along c": 2.15}, "birefringence_at_long_wavelengths": 0.047, "birefringence_at_589_nm": 0.044, "abbe_number": null, "onset_of_direct_absorption_at_1_per_μm_eV": 3.9, "onset_above_band_gap_eV": 1.25, "onset_of_direct_absorption_at_10_per_μm_eV": 4.37, "direct_absorption_at_589_nm_per_μm": 0, "efficiency_of_an_ideal_solar_cell_0.5_μm_thick_by_direct_absorption_percent": 3.5}, "ground_state": {"method": "r²SCAN", "program": "dft", "energy_above_hull_meV_per_atom": 0, "magnetic_order": "none"}, "notes_on_the_results": {"notes": ["Every transition is moved up by 0.92 eV, which makes the least direct gap 2.65 eV, as in HSE06. That is also its band gap.", "The transition across r²SCAN's least direct gap, at Γ, is weak: its Kane energy 2|p|²/m is 0.26 eV, as a mean over polarisations (0.00 across c and 0.79 along c). The first transition at that point whose mean Kane energy is 1 eV or more lies 2.24 eV higher.", "Direct absorption that is under 1 per μm, but can still matter in a thick piece, begins at the least direct gap of 2.65 eV.", "Some polarisation reaches 1 per μm at 2.72 eV, but from 3.32 to 3.80 eV none does, and only at 3.95 eV do they all. By axis, it is first reached at 3.80 eV across c and 2.72 eV along c. In between, the strongest absorption falls back to 0.57 per μm, at 3.55 eV.", "Up to 10 eV, the mean ε₂, smoothed by 0.1 eV, has peaks of 5.6 at 5.8 eV, 5.5 at 7.4 eV, 5.7 at 8.0 eV and 4.7 at 9.3 eV.", "The mean index rises by 0.0612 from 656 to 486 nm, for an Abbe number of 19.3, which doesn't count, since the crystal absorbs at or near those wavelengths.", "Sunlight (AM1.5G) offers 4.5 mA/cm² above the band gap of 2.65 eV, of which a film 500 nm thick on a mirror, with no reflection at its front, absorbs 1.7. With only the radiative loss of a perfect absorber with that gap, a film's efficiency would be 3.5%.", "A weaker band lies below the main absorption, and the onset at 1 per μm may be either's."]}, "run_times": {"this_property": ["HSE06 single point with band energies (18 atoms, 48 k-points, bands at 2 k-points): 18 s on 16 vCPUs (AMD EPYC).", "r²SCAN single point with independent-particle optics (18 atoms, 75 k-points, 143 bands, k·p interpolation between the k-points): 43 s on 4 vCPUs (Intel Xeon).", "r²SCAN single point with independent-particle optics (18 atoms, 75 k-points, 1 k-point for the optics, 36 empty bands): 17 s on 4 vCPUs (AMD EPYC).", "Together these used 8.8 vCPU-minutes."]}}